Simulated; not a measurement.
{"formula": "NaLi4Zn3F12", "space_group": "Im-3", "property": "band gap", "method": {"name": "HSE06, without phonons or spin–orbit coupling", "program": "The DFT code, with its own PAW data", "known_error": "We have no test on such magnets, and in our tests on 44 magnetic insulators of 3d metals HSE06 missed the measured gap by 0.7 eV on average."}, "notes": ["The remaining notes are on the crystal's structure and ground state.", "Without a U, r²SCAN can turn an insulating oxide or halide with moments into a metal.", "r²SCAN can give a metal moments that are too large, or that the real one lacks, and can choose the wrong order."], "caution": "The crystal's structure or ground state is in some doubt; see the notes after the results.", "values": {"band_gap_eV": 0.11, "gap_type": null, "least_direct_gap_eV": null, "sizes_of_the_largest_moments_within_atomic_spheres_μB": {"Zn": 0.11}}, "structure": {"cell": {"a": 7.372}, "sites": [["Na", "2a", 0, 0, 0], ["Li", "8c", 0.25, 0.25, 0.25], ["Zn", "6b", 0, 0.5, 0.5], ["F", "24g", 0, 0.1797, 0.3141]], "relaxed_in": "r²SCAN", "starting_structure": "a calculated one from the Alexandria database"}, "ground_state": {"method": "r²SCAN", "program": "dft", "energy_above_hull_meV_per_atom": 55, "band_gap_eV": 0.0, "magnetic_order": "ferromagnetic", "kind_of_order_is_decided_in_this_method": false}, "notes_on_the_results": {"notes": ["By itself the majority spin has a gap of 7.57 eV, and the minority spin one of 0.11.", "The band edges were sought over the whole zone, but the least direct gap wasn't.", "HSE06's state is the lowest that the DFT code found in a search among other orbitals, spin states and valences, in the ground state's cell and magnetic order.", "It lies 2.2 meV per atom below the state that HSE06 reaches without a search, which has no gap.", "Its electrons have less symmetry than the structure, which wasn't relaxed in that state.", "A distortion would probably widen the gap.", "The search can miss a lower state, and doesn't try orders of the charges or orbitals that need a larger cell.", "The gap is from a k-mesh of 125 points, and changes by under 1% on one of 343.", "The remaining notes are on the crystal's structure and ground state.", "The magnetic order is undecided, since a rougher run with opposed spins, which are slight within the atomic spheres, ended near or below parallel spins and wasn't followed up.", "The ground state's Fermi level lies less than 0.1 eV above a gap of about 0.3 eV, with 2 electrons between them for every 20 atoms, and less than 0.1 eV below a gap of about 5.6 eV, with 1 hole between them for every 20 atoms. A functional without exact exchange, or a high symmetry, can spread out a carrier that the real crystal traps."]}, "run_times": {"this_property": ["HSE06 single point (20 atoms, 5×5×5 k-mesh, spin-polarised): 30 s on 16 vCPUs (Intel Xeon).", "HSE06 search for a lower state of the electrons (20 atoms, 5×5×5 k-mesh, spin-polarised): 61 min on 16 vCPUs (Intel Xeon).", "HSE06 single point with a search for the band edges (20 atoms, 5×5×5 k-mesh, spin-polarised): 86 s on 16 vCPUs (Intel Xeon).", "HSE06 single point with a search for the band edges, on a denser k-mesh (20 atoms, 7×7×7 k-mesh, spin-polarised): 5.2 min on 16 vCPUs (Intel Xeon).", "Together these used 18 vCPU-hours."]}}